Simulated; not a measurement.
{"formula": "ZrFeIn5", "space_group": "P4/mmm", "property": "magnetic ground state among collinear orders", "method": {"name": "r²SCAN", "program": "dft", "known_error": "On metals of V to Ni other than oxides and halides in our tests, it told rightly whether a magnet has a net moment or is an antiferromagnet in 82 of 96, made strong magnets' net moments 14% too large on average, and gave moments to 13 of 22 that have no magnetic order. Its competing phases and elements may have used any of our builds. Put on one zero, their energies agreed within 0.13 meV per atom in nine of ten, but about one magnetic run in fifty ended in another state."}, "notes": ["The moments are spins alone, and a site's is that within a sphere whose radius is about 0.4 of its atom's shortest bond.", "r²SCAN puts the magnetic metals Cr, Fe and Co too low in energy beside many of their compounds, so one that has been made can seem unstable, most of all where that element is among its competing phases.", "Plain r²SCAN's moments in the antiferromagnetic metals that we tested were about right where the measured ones are large, but 1 to 2 μB too high where those are about 2 μB or less. Plain r²SCAN also gives moments, small or large, to many metals that have no magnetic order."], "caution": "Some of these results are doubtful; see the notes after them.", "structure": {"cell": {"a": 4.492, "c": 7.445}, "sites": [["Zr", "1a", 0, 0, 0], ["Fe", "1b", 0, 0, 0.5], ["In", "1c", 0.5, 0.5, 0], ["In", "4i", 0, 0.5, 0.2991]], "relaxed_in": "r²SCAN", "starting_structure": "a guess, made by putting other elements into a known structure and scaling its cell"}, "values": {"magnetic_order": "antiferromagnetic", "kind_of_order_is_decided_in_this_method": true, "net_moment_μB_per_formula_unit": 0.0, "site_moments_μB": {"Fe": [2.43, -2.43]}, "list_of_orders": [{"order": "the ground state's order (spins opposed in all of the Fe–Fe pairs at 4.48 Å and all at 7.49 Å)", "energy_meV_per_magnetic_atom": -158}, {"order": "spins opposed in all of the Fe–Fe pairs at 4.48 Å and none at 7.49 Å", "energy_meV_per_magnetic_atom": -112}, {"order": "spins opposed in half of the Fe–Fe pairs at 4.48 Å and all at 7.49 Å", "energy_meV_per_magnetic_atom": -65}, {"order": "spins opposed in half of the Fe–Fe pairs at 4.48 Å and none at 7.49 Å", "energy_meV_per_magnetic_atom": -43}, {"order": "parallel spins", "energy_meV_per_magnetic_atom": 0}]}, "ground_state": {"method": "r²SCAN", "program": "dft", "energy_above_hull_meV_per_atom": 86}, "notes_on_the_results": {"notes": ["By their coarse meshes of k-points, the list's energies can be several meV off.", "Spins are opposed in all of the Fe–Fe pairs at 4.49 Å and in none at 6.35 Å. The spins form alternating (111) layers, 2.9 Å apart.", "This is the lowest state found from 11 collinear starts. The list's distances and energies, per Fe, are from rougher runs with fewer k-points, on the structure relaxed from parallel spins. With the two compared states relaxed and with the full k-points, this state lies 160 meV per Fe below parallel spins. The list leaves out further states, from +2.5 up."]}}